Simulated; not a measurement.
{"formula": "Lu2O2(O2)", "space_group": "C2/m", "property": "large polarons", "method": {"name": "r²SCAN, by Fröhlich's model and Feynman's solution of it, from the band masses, the Born charges and the vibrations at Γ", "program": "dft", "known_error": "In our tests on six simple semiconductors and halides, the electrons' coupling lay within 20% of the value that follows from measurements in five (listed by Devreese, arXiv:cond-mat/0004497) and was half of it in CuCl (whose measured phonon we took from memory), and holes, edges of d or f bands and compounds of Pb, Bi or Po weren't tested."}, "notes": ["r²SCAN puts lutetium's filled 4f level too high, which may make the holes too heavy. In our tests on 66 wide-gap oxides of Lu, their conductivity mass in r²SCAN was typically 1.5 times that on HSE06's bands, and in 20 it was over twice that.", "Masses are in electron masses, at the polar phonons' energy from each band edge, and α is the Fröhlich coupling. The model leaves out short-range forces, which can trap a carrier whatever its α.", "Here k is in the reciprocal vectors of the cell that is given.", "The remaining notes are on the crystal's structure and ground state.", "The gap in r²SCAN is typically 20 to 30% too narrow, by our tests."], "caution": "Some of these results are doubtful; see the notes after them.", "values": {"electron_frohlich_coupling": 4.75, "electron_polaron_binding_meV": 327, "electron_polaron_mass_m_e": 15, "hole_frohlich_coupling": 3.53, "hole_polaron_binding_meV": 238, "hole_polaron_mass_m_e": 5.2, "mean_longitudinal_polar_phonon_meV": 64}, "structure": {"cell": {"a": 6.762, "b": 3.577, "c": 6.035, "beta": 95.77}, "sites": [["Lu", "4i", 0.1795, 0, 0.2278], ["O", "4i", 0.1454, 0, 0.8535], ["O", "4i", 0.4042, 0, 0.5478]], "relaxed_in": "r²SCAN", "starting_structure": "a calculated one from the Alexandria database"}, "ground_state": {"method": "r²SCAN", "program": "dft", "energy_above_hull_meV_per_atom": 25, "magnetic_order": "none"}, "notes_on_the_results": {"notes": ["ε∞ is 3.97 and ε₀ is 10.6, and 1/ε∞ − 1/ε₀, as a mean over directions, is 0.158. The longitudinal polar modes that screen most lie between 45 and 71 meV.", "Electrons, at a point near k = (0.87, 0, 0.04): the conductivity mass is 3.9, and α uses ⟨√m⟩² = 4.2. Summed over the polar modes, α is 4.75, and with a mean phonon of 64 meV the length √(ħ/2mω) is 3.7 Å. The polaron is bound by 327 meV, and its mass is 15. So heavy a carrier, with so short a length, may really be a small polaron, which this model doesn't describe. Another valley at the zone-boundary point k = (0, 0, 0.5), 0.10 eV further from the gap, is left out.", "Holes, at a point near k = (0.92, 0, 0.18): the conductivity mass is 2.1, and α uses ⟨√m⟩² = 2.3. Summed over the polar modes, α is 3.53, and with a mean phonon of 64 meV the length √(ħ/2mω) is 5.1 Å. The polaron is bound by 238 meV, and its mass is 5.2. With the band's anisotropy, the coupling is taken to add to the polaron's mass as α = 3.94 would in a round band. By direction and band, the masses run from about 1.1 to 4.6 or more, so one mass stands for them only roughly. So heavy a carrier, with so short a length, may really be a small polaron, which this model doesn't describe."]}, "run_times": {"this_property": ["r²SCAN DFPT Γ-point phonons, permittivity and Born charges with their ground state (6 atoms, 128 k-points, further k-points of its own for the field's response): 11 s on 16 vCPUs (AMD EPYC).", "r²SCAN single point with band energies, 7 runs (6 atoms, 128 k-points): from 5 s (bands at 1 k-point) to 8 s (bands at 197 k-points) on 4 vCPUs (AMD EPYC), summing to 44 s.", "Together these used 5.9 vCPU-minutes."]}}